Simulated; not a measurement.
{"formula": "Zn2SnGeAs4", "space_group": "I-4", "property": "piezoelectric response", "method": {"name": "r²SCAN, from the Berry phases and stresses of strained cells, the Born charges and the vibrations at Γ, at 0 K", "program": "dft", "known_error": "In our tests of r²SCAN on three crystals like wurtzite, d₃₃ was 2 to 20% from the measured one, and a soft crystal's coefficients, or those whose electrons' and atoms' parts largely cancel, can be much further off."}, "notes": ["The coefficients are the independent ones of one domain, in Voigt's notation, with x along a and y in the plane of a and b. e is for a held strain, and d for a free crystal.", "The values leave out spin–orbit coupling."], "caution": "Some of these results are doubtful; see the notes after them.", "values": {"largest_longitudinal_e_C_per_m2": 0.13, "largest_longitudinal_d_pC_per_N": 1.2, "largest_shear_d_pC_per_N": 2.8, "size_of_hydrostatic_d_pC_per_N": 0.0, "largest_longitudinal_g_mV_m_per_N": 9.0, "largest_thickness_coupling_k2_percent": 0.1, "largest_shear_thickness_coupling_k2_percent": 0.2, "largest_clamped_film_e31f_C_per_m2": 0.14, "largest_harvesting_figure_GPa": 0.1, "e_C_per_m2": {"e14": 0.09, "e15": -0.02, "e31": -0.01, "e36": 0.14}, "d_pC_per_N": {"d14": 1.8, "d15": -0.3, "d31": -0.2, "d36": 2.8}, "elastic_constants_GPa": {"C11": 101, "C12": 47.7, "C13": 48.5, "C33": 102, "C44": 51.0, "C66": 50.3, "C16": -0.4}}, "structure": {"cell": {"a": 5.767, "c": 11.492}, "sites": [["Zn", "2a", 0, 0, 0], ["Zn", "2c", 0, 0.5, 0.25], ["Sn", "2b", 0, 0, 0.5], ["Ge", "2d", 0, 0.5, 0.75], ["As", "8g", 0.236, 0.2392, 0.8698]], "relaxed_in": "r²SCAN", "starting_structure": "a calculated one from the Open Quantum Materials Database"}, "ground_state": {"method": "r²SCAN", "program": "dft", "energy_above_hull_meV_per_atom": 6, "magnetic_order": "none"}, "notes_on_the_results": {"notes": ["The longitudinal e is largest in size along (x, y, z) = (0.54, 0.61, 0.58), at +0.13 C/m². Of that, +0.76 comes from the electrons with the atoms held, and −0.63 from the atoms' shifts.", "A plate's most nearly longitudinal thickness vibration has a coupling k² of up to 0.1%, with the plate's normal along (x, y, z) = (0.53, 0.62, 0.58). Along it, the static permittivity with the cell held is 15.7, and the stiffness against stretching is 133 GPa. A shear thickness vibration's k² is up to 0.2%, with the normal along (x, y, z) = (−0.05, 0.71, 0.70). Its motion is along (x, y, z) = (1.00, 0.05, 0.04), with an e of 0.12 C/m² in size and a stiffness at zero field of 50.5 GPa. The static permittivity along that normal is 15.7.", "In a film that its substrate holds in the plane, the transverse coefficient e₃₁,f, which is the charge on its faces for a stretch in the plane, is up to 0.14 C/m² in size, with the film's normal along c. With that normal, e₃₁,f is −0.14 C/m² for a stretch along (x, y, z) = (0.73, −0.68, 0.00), against +0.14 for one across that. Of the −0.14, −0.68 comes from the electrons with the atoms held, and +0.54 from the atoms' shifts, to which the vibration at 257 cm⁻¹ (49% As and 45% Ge, by kinetic energy) gives +0.29. The harvesting figure e₃₁,f²/ε is up to 0.1 GPa, with the normal along c, where the film's relative permittivity is 15.8.", "In size, the largest longitudinal d is 1.2 pC/N, along (x, y, z) = (0.53, 0.62, 0.58). The largest voltage coefficient g of a plate with electrodes on its faces, which is d over the free crystal's permittivity, both along its normal, is 9.0 mV m/N, along (x, y, z) = (0.53, 0.62, 0.58). The largest shear coefficient of any cut is 2.8 pC/N in size, with the field along c, and the shear in the plane normal to the field. The crystal isn't polar, so an equal pressure on all sides gives no polarisation.", "The electrons' and the atoms' parts largely cancel, so e and the figures that follow from it are rough.", "The remaining notes are on the crystal's structure and ground state.", "In r²SCAN, a gap as narrow as this crystal's is often half the real one, or less."]}, "run_times": {"this_property": ["r²SCAN DFPT Γ-point phonons, permittivity and Born charges with their ground state (8 atoms, 200 k-points, 7,488-point non-uniform k-mesh for the field's response in a reduced basis): 31 min on 32 vCPUs (AMD EPYC).", "r²SCAN DFPT permittivity and Born charges with their ground state (8 atoms, 800 k-points): 99 min on 32 vCPUs (Intel Xeon).", "r²SCAN single point with Berry-phase polarisation (8 atoms, 8×8×8 k-mesh): 75 s on 4 vCPUs (AMD EPYC).", "r²SCAN single point with Berry-phase polarisation, 4 runs (8 atoms, 8×8×8 k-mesh): 47 to 76 s each on 16 vCPUs (AMD EPYC), summing to 4.3 min.", "Together these used 71 vCPU-hours."]}}